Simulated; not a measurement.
{"formula": "Ba3Bi4", "space_group": "Fdd2", "property": "effective masses", "method": {"name": "r²SCAN+rVV10 without spin–orbit coupling or phonons, as the bare bands' conductivity masses, averaged over each edge's carriers at 300 K", "program": "The DFT code and BoltzTraP2 26.3.1", "known_error": "In our tests on two lead chalcogenides, of whose gaps spin–orbit coupling takes much, masses without it were about four times the measured ones or more."}, "notes": ["A carrier's mass is the harmonic mean over directions.", "The distance to the next band is the least at one k-point, among the states within 0.1 eV of the edge.", "A density-of-states mass gives the effective density of states at 300 K, and can lie under the conductivity mass where a band isn't parabolic.", "Coordinates of k are in the reciprocal axes of the conventional cell.", "The remaining notes are on the crystal's structure and ground state.", "Without spin–orbit coupling, the gap in r²SCAN+rVV10 of a compound of Pb, Bi or Po can be far wider than the real one, as it is in PbTe and Bi₂Te₃.", "With spin–orbit coupling a gap in r²SCAN+rVV10 is usually too narrow, so it needn't be nearer the real one than the gap without."], "caution": "Some of these results are doubtful; see the notes after them.", "structure": {"cell": {"a": 16.845, "b": 20.447, "c": 6.748}, "sites": [["Ba", "8a", 0, 0, 0], ["Ba", "16b", 0.0069, 0.1648, 0.4513], ["Bi", "16b", 0.0788, 0.3314, 0.4552], ["Bi", "16b", 0.0916, 0.4931, 0.0064]], "relaxed_in": "r²SCAN+rVV10", "starting_structure": "a guess, made by putting other elements into another crystal's structure, and relaxing or resizing it with learned potentials"}, "values": {"electron_mass_mₑ": 0.27, "electron_masses_by_direction_mₑ": {"along c": 0.24, "along b": 0.24, "along a": 0.37}, "electron_density_of_states_mass_mₑ": 0.24, "effective_density_of_conduction_states_at_300_K_per_cm3": 3e+18, "conduction_bottom_at": "Γ", "distance_to_the_next_conduction_band_eV": 0.23, "hole_mass_mₑ": 1.1, "hole_masses_by_direction_mₑ": {"along a": 0.6, "along c": 1.2, "along b": 6.3}, "hole_density_of_states_mass_mₑ": 3.8, "effective_density_of_valence_states_at_300_K_per_cm3": 1.9e+20, "valence_top_at": "near k = (0, 0.57, 0.38)", "distance_to_the_next_valence_band_eV": 0.0}, "ground_state": {"method": "r²SCAN+rVV10", "program": "dft", "energy_above_hull_meV_per_atom": 21, "magnetic_order": "none"}, "notes_on_the_results": {"notes": ["Spin–orbit coupling, which is left out, takes much of HSE06's gap, so the real masses may be far from these, and even several times lighter.", "Spin–orbit coupling may invert these bands, which would make these masses false.", "The remaining notes are on the crystal's structure and ground state.", "Another structure of this formula, one from Alexandria in space group Cmcm, lies 7 meV per atom below the crystal."]}, "run_times": {"this_property": ["r²SCAN+rVV10 single point with band energies, 6 runs (14 atoms, 45 k-points): from 51 s (bands at 27 k-points) to 4.0 min (bands at 254 k-points) on 16 vCPUs, summing to 15 min.", "r²SCAN+rVV10 single point with band energies (14 atoms, 45 k-points, bands at 1 k-point): 88 s on 4 vCPUs (Intel Xeon).", "BoltzTraP2, band interpolation and Boltzmann transport (14 atoms, 7 bands, 654 irreducible k-points): 9 s on 4 vCPUs (Intel Xeon).", "Together these used 4.1 vCPU-hours."]}}